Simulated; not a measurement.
{"subject": "A step of wet etching: the Ge–Ge bond of Ge(GeH₃)(OH)₂–GeH₃, attacked in water by HF with H₃O⁺, with 3 further water molecules", "context": "The cluster is a free molecule that stands for one site of germanium, with no lattice to hold it. The etchant is met in acidified HF. Clusters and etchants are crossed systematically, so this needn't be a workable etch, and one step's rate isn't a film's etch rate.", "cluster_smiles": "[OH][Ge:1]([OH])([GeH3])[GeH3:2]", "etchant_smiles": "[FH:3].[OH3+]", "numbered_atoms": "1 is the centre, 2 leaves it, and 3 or an atom like it attacks. Protons on N, O, S and halogens are free to move, so the names are of the starting forms.", "total_charge": 1, "method": {"search": "A learned potential (OrbMol-v2), with a correction for the solvent that we fitted to DFT, searched at random for the complexes, intermediates and saddles, with protons passing directly or by way of the other molecules. It kept only paths on which the named etchant breaks the named bond, though a water may bind the centre too, and which leave the cluster's other bonds whole. So an attack by another of the molecules, on another bond or on a capping group may be faster. Most of that search ran on a quicker network that we taught to copy the potential, which then refined the lowest. All structures are closed shells, so no path by way of radicals, or of the solid's own electrons and holes, was searched.", "structures_and_vibrations": "B3LYP-D4 in PySCF, in a C-PCM continuum of water with SMD's radii (but at least 2 Å for metals), then converged the lowest candidates, followed each saddle downhill to both its ends by relaxations in short steps, and gave the vibrations, by differences of its forces. Its basis is def2-SVP on H to F, and def2-TZVP on heavier atoms without the main groups' f functions, with diffuse functions on N, chalcogens and halogens. Every structure, vibration and energy here is from DFT or beyond. ", "energies": "Final energies are single points by PySCF, in the def2-TZVPD basis with density fitting, in SMD's continuum of water at 25 °C, with SMD18's radii for Br and I and at least 2 Å for each metal. Elements past Kr have def2's scalar-relativistic core potentials, and there is no other relativity, no spin–orbit coupling and no counterpoise correction. The second continuum is C-PCM, with 1.2 times the van der Waals radii (1.32 Å for H, and at least 2.4 Å for metals) and no surface tensions. The values in a vacuum are on the same structures. There most ions with two or more negative charges don't bind their last electrons, which only the basis holds in. CCSD(T) is a composite estimate of its basis limit in a vacuum, with ωB97M-V's solvation energy added: Hartree–Fock in quadruple zeta, MP2's correlation extrapolated from triple and quadruple zeta (both by PySCF), and Psi4's DLPNO-CCSD(T) less its local MP2 in triple zeta, with its normal cut-offs, but for a tight one on pairs and looser ones on triples. The bases are jun-cc-pV(n+d)Z for H, B to F and Al to Cl, cc-pwCVnZ for the d block, and aug-cc-pwCVnZ less its highest diffuse shell for the heavier p block, with core potentials from Cu on. The d block's outer cores and the heavier p block's d shells are correlated, and other cores are frozen. On 14 small reactions of ours, the local approximation was 0.014 eV (0.6% of their mean size) from canonical CCSD(T) on average, and at most 0.04 eV (3%), and bound every complex a little too weakly.", "charges_and_bond_orders": "Charges, Wiberg's bond orders (both in intrinsic atomic orbitals) and frontier levels are ωB97M-V's in SMD. Atoms are numbered by their lines in that point's own structure, and angles are in degrees.", "free_energies": "A free energy adds to each method's energy the zero-point and thermal terms of a rigid rotor and harmonic oscillator, with Grimme's free-rotor entropy for soft modes, at 1 mol/L. Each state is the lowest arrangement that was found for it, with no symmetry number or entropy of conformers, so values are for one bond. Changes of conformer and of hydrogen bonds, the moves of protons away from an intermediate's centre or within the reactants' and products' complexes, and a metal's uptake of water are all taken to be fast.", "barriers_and_rates": "The barrier is the largest rise in free energy along the path, from the separate reactants, their complex, or any intermediate that is reached before that rise's top. B3LYP-D4, with estimated thermal terms, judges which minima off the path are so reached. But where such a minimum seemed deep enough to raise the barrier, and its way in lay within about 30 kJ/mol of that top, ωB97M-V at 25 °C settles it for all methods. Every method's barrier is along the path that is lowest by ωB97M-V, which needn't be its own lowest. Rates are Eyring's, with no tunnelling or recrossing. The continuum is that of pure water at 25 °C at every temperature, which is a rough stand-in for a hot or concentrated bath, and its own entropy is counted in the energy. Bringing molecules together costs a gas's entropy here, so a barrier from the separate reactants probably grows too fast with temperature, by roughly 15 kJ/mol in 100 K, and these rates give no reliable activation energy."}, "known_errors": "These calculations missed their check against measurements, in every method. On 31 measured rates of molecules in water, ωB97M-V's barriers are 13 kJ/mol (17%) off on average, which is over a hundredfold in rate. It orders 49 of 53 clearly different pairs of molecules' rates rightly, but its differences are about as far off as the measured ones are large. Against 19 etch rates of Si, Ge and their compounds, each taken as one site's barrier, it's 27 kJ/mol (30%) off, and orders only 16 of 21 clear pairs rightly, so it doesn't predict selectivities. Its 22 activation energies are 30 kJ/mol (51%) too low on average. No molecule tested an oxidation, fluoride's attack on Si, or any bond of Si or Ge but Si–O, and nothing tested HfO₂, ZrO₂, a low-k film or any III–V compound but AlN. For bonds of Ge, ωB97M-V rightly makes SiGe slower than Si in TMAH, but with a barrier 40 kJ/mol (46%) too high. That of Ge in H₂O₂ is 57 (83%) too high, which wrongly makes it slower than Si there, though it really etches far faster. In our own tests, three new searches in place of the one, with an earlier and less thorough way of following them up, moved 102 barriers by 4 kJ/mol (6%) on average, 13 of them by over 10, and by at most 26. Converging and vibrating the structures again in a triple-zeta basis on every atom moved 21 smaller cases' barriers by 1.2 kJ/mol (1.4%) on average, and by at most 4. The forces leave out the grid's response. Adding it, on a finer grid, moved 34 structures' free energies by 0.3 kJ/mol on average (0.4% of a typical barrier), and by at most 3.", "separate_reactants": {"about": "The zero of every level is the cluster alone at 1 mol/L, and the etchant together with its waters at 1 mol/L, each in the continuum. That leaves out the coming together of HF and H₃O⁺ from a dilute bath, whose free energy is +21 kJ/mol by ωB97M-V at 1 mol/L, from three waters round each.", "cluster": {"centre": "Ge2", "centre's_charge": 0.92, "centre's_neighbours": [{"atoms": "Ge2–Ge5", "group": "GeH₃, which leaves", "length_ang": 2.448, "bond_order": 0.93, "charge": 0.25}, {"atoms": "Ge2–O1", "group": "OH", "length_ang": 1.833, "bond_order": 0.74, "charge": -0.89, "hydrogen_bonds_accepted": 0, "angle_from_the_leaving_atom": 109}, {"atoms": "Ge2–O3", "group": "OH", "length_ang": 1.833, "bond_order": 0.74, "charge": -0.89, "hydrogen_bonds_accepted": 0, "angle_from_the_leaving_atom": 109}, {"atoms": "Ge2–Ge4", "group": "GeH₃", "length_ang": 2.439, "bond_order": 0.95, "charge": 0.28, "angle_from_the_leaving_atom": 123}], "highest_filled_eV": -9.224, "lowest_empty_eV": 0.907}, "etchant_with_its_waters": {"molecules": "HF + H₃O⁺ + 3 H₂O", "highest_filled_eV": -12.274, "imaginary_modes_counted_as_real_per_cm": ["30i"]}}, "mechanism": "associative: the centre takes a new group, and the bond breaks afterwards", "lowest_path_found": [{"point": "the reactants' complex", "molecules": "Ge₃H₈O₂ + HF + H₃O⁺ + 3 H₂O", "free_energy_at_25_C_kJ_per_mol": {"ωB97M-V": 2.7, "PBE0-D3(BJ)": -1.7, "r²SCAN-D4": 2.4, "LC-ωPBE-D3(BJ)": 2.9, "ωB97M-V in C-PCM": 2.4}, "energy_without_thermal_terms_by_ωB97M-V_kJ_per_mol": -61.5, "centre": "Ge2", "centre's_charge": 0.89, "centre's_neighbours": [{"atoms": "Ge2–Ge5", "group": "GeH₃, which leaves", "length_ang": 2.446, "bond_order": 0.94, "charge": 0.29}, {"atoms": "Ge2–O1", "group": "OH", "length_ang": 1.85, "bond_order": 0.69, "charge": -0.78, "hydrogen_bonds_accepted": 1, "angle_from_the_leaving_atom": 107}, {"atoms": "Ge2–O3", "group": "OH", "length_ang": 1.851, "bond_order": 0.7, "charge": -0.81, "hydrogen_bonds_accepted": 1, "angle_from_the_leaving_atom": 108}, {"atoms": "Ge2–Ge4", "group": "GeH₃", "length_ang": 2.443, "bond_order": 0.95, "charge": 0.3, "angle_from_the_leaving_atom": 127}], "imaginary_modes_counted_as_real_per_cm": ["39i"]}, {"point": "saddle 1", "what": "Between the two ends of its descents, Ge2–F6 forms, H11 moves from O8 to O1 and H23 moves from F6 to O8.", "unstable_mode_per_cm": "126i", "that_mode_mostly_changes": ["F6–H23", "Ge2–F6", "O1–H11"], "free_energy_at_25_C_kJ_per_mol": {"ωB97M-V": 27.0, "PBE0-D3(BJ)": 34.4, "r²SCAN-D4": 31.1, "LC-ωPBE-D3(BJ)": 33.8, "ωB97M-V in C-PCM": 26.6}, "energy_without_thermal_terms_by_ωB97M-V_kJ_per_mol": -36.0, "centre": "Ge2", "centre's_charge": 0.87, "centre's_neighbours": [{"atoms": "Ge2–Ge5", "group": "GeH₃, which leaves", "length_ang": 2.437, "bond_order": 0.95, "charge": 0.32}, {"atoms": "Ge2–O1", "group": "OH", "length_ang": 1.844, "bond_order": 0.72, "charge": -0.81, "hydrogen_bonds_accepted": 1, "angle_from_the_leaving_atom": 110}, {"atoms": "Ge2–O3", "group": "OH₂", "length_ang": 2.06, "bond_order": 0.42, "charge": -0.7, "hydrogen_bonds_accepted": 0, "angle_from_the_leaving_atom": 96}, {"atoms": "Ge2–Ge4", "group": "GeH₃", "length_ang": 2.44, "bond_order": 0.94, "charge": 0.31, "angle_from_the_leaving_atom": 134}, {"atoms": "Ge2–F6", "group": "F", "length_ang": 2.227, "bond_order": 0.24, "charge": -0.63, "hydrogen_bonds_accepted": 1, "angle_from_the_leaving_atom": 84}], "other_changing_bonds": [{"atoms": "O1–H11", "length_ang": 1.481, "bond_order": 0.22}, {"atoms": "F6–H23", "length_ang": 1.32, "bond_order": 0.27}, {"atoms": "O8–H11", "length_ang": 1.05, "bond_order": 0.61}, {"atoms": "O8–H23", "length_ang": 1.082, "bond_order": 0.56}], "other_imaginary_modes_counted_as_real_per_cm": ["26i"]}, {"point": "intermediate 1", "what": "an adduct", "molecules": "Ge₃H₁₀O₂F⁺ + 4 H₂O", "free_energy_at_25_C_kJ_per_mol": {"ωB97M-V": -1.0, "PBE0-D3(BJ)": 10.5, "r²SCAN-D4": 10.4, "LC-ωPBE-D3(BJ)": 11.8, "ωB97M-V in C-PCM": -0.7}, "energy_without_thermal_terms_by_ωB97M-V_kJ_per_mol": -71.2, "centre": "Ge2", "centre's_charge": 0.9, "centre's_neighbours": [{"atoms": "Ge2–Ge5", "group": "GeH₃, which leaves", "length_ang": 2.452, "bond_order": 0.93, "charge": 0.32}, {"atoms": "Ge2–O1", "group": "OH₂", "length_ang": 2.173, "bond_order": 0.34, "charge": -0.71, "hydrogen_bonds_accepted": 0, "angle_from_the_leaving_atom": 89}, {"atoms": "Ge2–O3", "group": "OH₂", "length_ang": 2.11, "bond_order": 0.39, "charge": -0.7, "hydrogen_bonds_accepted": 0, "angle_from_the_leaving_atom": 93}, {"atoms": "Ge2–Ge4", "group": "GeH₃", "length_ang": 2.45, "bond_order": 0.94, "charge": 0.33, "angle_from_the_leaving_atom": 134}, {"atoms": "Ge2–F6", "group": "F", "length_ang": 1.824, "bond_order": 0.57, "charge": -0.56, "hydrogen_bonds_accepted": 1, "angle_from_the_leaving_atom": 114}]}, {"point": "saddle 2", "what": "Between the two ends of its descents, Ge2–Ge5 breaks, H26 moves from O3 to O9 and H27 moves from O1 to O10.", "unstable_mode_per_cm": "50i", "that_mode_mostly_changes": ["Ge2–Ge5"], "free_energy_at_25_C_kJ_per_mol": {"ωB97M-V": 140.1, "PBE0-D3(BJ)": 142.6, "r²SCAN-D4": 138.9, "LC-ωPBE-D3(BJ)": 163.6, "ωB97M-V in C-PCM": 158.9}, "energy_without_thermal_terms_by_ωB97M-V_kJ_per_mol": 65.6, "centre": "Ge2", "centre's_charge": 1.37, "centre's_neighbours": [{"atoms": "Ge2–Ge5", "group": "GeH₃, which leaves", "length_ang": 3.566, "bond_order": 0.08, "charge": -0.37}, {"atoms": "Ge2–O1", "group": "OH", "length_ang": 1.822, "bond_order": 0.7, "charge": -0.79, "hydrogen_bonds_accepted": 1, "angle_from_the_leaving_atom": 71}, {"atoms": "Ge2–O3", "group": "OH", "length_ang": 1.821, "bond_order": 0.7, "charge": -0.8, "hydrogen_bonds_accepted": 1, "angle_from_the_leaving_atom": 69}, {"atoms": "Ge2–Ge4", "group": "GeH₃", "length_ang": 2.447, "bond_order": 0.9, "charge": 0.34, "angle_from_the_leaving_atom": 90}, {"atoms": "Ge2–F6", "group": "F", "length_ang": 1.783, "bond_order": 0.62, "charge": -0.58, "hydrogen_bonds_accepted": 0, "angle_from_the_leaving_atom": 155}], "other_changing_bonds": [{"atoms": "O1–H27", "length_ang": 1.496, "bond_order": 0.2}, {"atoms": "O3–H26", "length_ang": 1.496, "bond_order": 0.2}, {"atoms": "O9–H26", "length_ang": 1.04, "bond_order": 0.62}, {"atoms": "O10–H27", "length_ang": 1.038, "bond_order": 0.62}]}, {"point": "intermediate 2", "what": "an intermediate with the bond broken and a new group on the centre", "molecules": "Ge₂H₅O₂F + GeH₃⁻ + 2 H₃O⁺ + 2 H₂O", "free_energy_at_25_C_kJ_per_mol": {"ωB97M-V": 136.3, "PBE0-D3(BJ)": 137.4, "r²SCAN-D4": 131.0, "LC-ωPBE-D3(BJ)": 159.7, "ωB97M-V in C-PCM": 162.1}, "energy_without_thermal_terms_by_ωB97M-V_kJ_per_mol": 63.7, "centre": "Ge2", "centre's_charge": 1.39, "centre's_neighbours": [{"atoms": "Ge2–Ge5", "group": "GeH₃, which leaves", "length_ang": 4.289, "bond_order": 0, "charge": -0.34}, {"atoms": "Ge2–O1", "group": "OH", "length_ang": 1.816, "bond_order": 0.72, "charge": -0.8, "hydrogen_bonds_accepted": 1, "angle_from_the_leaving_atom": 74}, {"atoms": "Ge2–O3", "group": "OH", "length_ang": 1.794, "bond_order": 0.76, "charge": -0.81, "hydrogen_bonds_accepted": 1, "angle_from_the_leaving_atom": 44}, {"atoms": "Ge2–Ge4", "group": "GeH₃", "length_ang": 2.446, "bond_order": 0.9, "charge": 0.35, "angle_from_the_leaving_atom": 108}, {"atoms": "Ge2–F6", "group": "F", "length_ang": 1.803, "bond_order": 0.59, "charge": -0.57, "hydrogen_bonds_accepted": 1, "angle_from_the_leaving_atom": 137}]}, {"point": "saddle 3", "what": "Between the two ends of its descents, H12 moves from O3 to Ge5 and H19 moves from O9 to O3.", "unstable_mode_per_cm": "578i", "that_mode_mostly_changes": ["O9–H19", "O3–H19"], "free_energy_at_25_C_kJ_per_mol": {"ωB97M-V": 128.9, "PBE0-D3(BJ)": 127.6, "r²SCAN-D4": 119.1, "LC-ωPBE-D3(BJ)": 148.5, "ωB97M-V in C-PCM": 148.5}, "energy_without_thermal_terms_by_ωB97M-V_kJ_per_mol": 71.2, "note": "By ωB97M-V, with the thermal terms, it lies under a neighbouring minimum, and so is no barrier from that side.", "centre": "Ge2", "centre's_charge": 1.39, "centre's_neighbours": [{"atoms": "Ge2–Ge5", "group": "GeH₃, which leaves", "length_ang": 4.219, "bond_order": 0, "charge": -0.27}, {"atoms": "Ge2–O1", "group": "OH", "length_ang": 1.807, "bond_order": 0.74, "charge": -0.8, "hydrogen_bonds_accepted": 1, "angle_from_the_leaving_atom": 74}, {"atoms": "Ge2–O3", "group": "OH₂", "length_ang": 1.822, "bond_order": 0.69, "charge": -0.74, "hydrogen_bonds_accepted": 0, "angle_from_the_leaving_atom": 43}, {"atoms": "Ge2–Ge4", "group": "GeH₃", "length_ang": 2.449, "bond_order": 0.9, "charge": 0.37, "angle_from_the_leaving_atom": 103}, {"atoms": "Ge2–F6", "group": "F", "length_ang": 1.796, "bond_order": 0.6, "charge": -0.56, "hydrogen_bonds_accepted": 1, "angle_from_the_leaving_atom": 138}], "other_changing_bonds": [{"atoms": "O3–H12", "length_ang": 1.082, "bond_order": 0.57}, {"atoms": "O3–H19", "length_ang": 1.158, "bond_order": 0.47}, {"atoms": "Ge5–H12", "length_ang": 2.068, "bond_order": 0.31}, {"atoms": "O9–H19", "length_ang": 1.273, "bond_order": 0.36}]}, {"point": "the products' complex", "molecules": "Ge₂H₅O₂F + GeH₄ + H₃O⁺ + 3 H₂O", "free_energy_at_25_C_kJ_per_mol": {"ωB97M-V": -12.8, "PBE0-D3(BJ)": 1.5, "r²SCAN-D4": -4.0, "LC-ωPBE-D3(BJ)": -6.8, "ωB97M-V in C-PCM": -0.4}, "energy_without_thermal_terms_by_ωB97M-V_kJ_per_mol": -76.0, "centre": "Ge2", "centre's_charge": 1.39, "centre's_neighbours": [{"atoms": "Ge2–Ge5", "group": "GeH₄, which leaves", "length_ang": 4.338, "bond_order": 0, "charge": 0.39}, {"atoms": "Ge2–O1", "group": "OH", "length_ang": 1.787, "bond_order": 0.8, "charge": -0.84, "hydrogen_bonds_accepted": 1}, {"atoms": "Ge2–O3", "group": "OH", "length_ang": 1.816, "bond_order": 0.71, "charge": -0.81, "hydrogen_bonds_accepted": 1}, {"atoms": "Ge2–Ge4", "group": "GeH₃", "length_ang": 2.444, "bond_order": 0.91, "charge": 0.33}, {"atoms": "Ge2–F6", "group": "F", "length_ang": 1.793, "bond_order": 0.6, "charge": -0.59, "hydrogen_bonds_accepted": 0}]}], "barrier": {"at_25_C_kJ_per_mol": {"ωB97M-V": 144.9, "PBE0-D3(BJ)": 144.3, "r²SCAN-D4": 138.9, "LC-ωPBE-D3(BJ)": 163.6, "ωB97M-V in C-PCM": 167.2}, "range_over_the_methods_kJ_per_mol": 28.3, "that_range_as_percent_of_ωB97M-V's_barrier": 20, "by_ωB97M-V_it_runs": "from intermediate 3, a side well that is reached more easily than that top, to saddle 2", "its_parts_by_ωB97M-V_kJ_per_mol": {"energy_in_a_vacuum": 226.6, "the_continuum": -87.6, "zero_point_energy": 0.3, "thermal_enthalpy": -6.7, "minus_T_times_entropy": 12.3}, "the_same_rise_by_the_structures'_B3LYP-D4_kJ_per_mol": 152.2}, "rates": [{"celsius": 25, "barrier_by_ωB97M-V_kJ_per_mol": 144.9, "log10_of_the_rate_per_second_with_1_mol_per_L_of_etchant_with_its_parts_together": {"ωB97M-V": -12.6, "PBE0-D3(BJ)": -12.5, "r²SCAN-D4": -11.5, "LC-ωPBE-D3(BJ)": -15.9, "ωB97M-V in C-PCM": -16.5}}, {"celsius": 80, "barrier_by_ωB97M-V_kJ_per_mol": 151.7, "log10_of_the_rate_per_second_with_1_mol_per_L_of_etchant_with_its_parts_together": {"ωB97M-V": -9.6, "PBE0-D3(BJ)": -9.9, "r²SCAN-D4": -9.4, "LC-ωPBE-D3(BJ)": -13.1, "ωB97M-V in C-PCM": -12.8}}], "other_minima": [{"point": "intermediate 3", "what": "an adduct", "molecules": "Ge₃H₉O₂F + H₃O⁺ + 3 H₂O", "free_energy_at_25_C_kJ_per_mol": {"ωB97M-V": -4.9, "PBE0-D3(BJ)": 3.5, "r²SCAN-D4": 1.5, "LC-ωPBE-D3(BJ)": 3.5, "ωB97M-V in C-PCM": -5.1}, "energy_without_thermal_terms_by_ωB97M-V_kJ_per_mol": -73.5, "centre": "Ge2", "centre's_charge": 0.93, "centre's_neighbours": [{"atoms": "Ge2–Ge5", "group": "GeH₃, which leaves", "length_ang": 2.451, "bond_order": 0.94, "charge": 0.28}, {"atoms": "Ge2–O1", "group": "OH", "length_ang": 1.852, "bond_order": 0.68, "charge": -0.8, "hydrogen_bonds_accepted": 1, "angle_from_the_leaving_atom": 115}, {"atoms": "Ge2–O3", "group": "OH₂", "length_ang": 2.467, "bond_order": 0.18, "charge": -0.74, "hydrogen_bonds_accepted": 0, "angle_from_the_leaving_atom": 84}, {"atoms": "Ge2–Ge4", "group": "GeH₃", "length_ang": 2.446, "bond_order": 0.94, "charge": 0.3, "angle_from_the_leaving_atom": 129}, {"atoms": "Ge2–F6", "group": "F", "length_ang": 1.884, "bond_order": 0.49, "charge": -0.61, "hydrogen_bonds_accepted": 1, "angle_from_the_leaving_atom": 98}]}], "net_reaction": {"about": "That bond's reaction with the neutral reagent, between separate molecules in the continuum with no explicit water, each at 1 mol/L but for water, which is pure. Against eight measured equilibria, ωB97M-V's net reactions are 28 kJ/mol (109%) too favourable for the four in which HF replaces a borate's OH, and 6 (47%) off on average for the rest. Against the NBS tables (Wagman et al., J. Phys. Chem. Ref. Data 11, Suppl. 2, 1982), ωB97M-V in SMD hydrates a lone HF 14 kJ/mol (43%) too weakly, and a water 4 kJ/mol (16%) too strongly, which by itself makes the side with HF too high.", "smiles": "F + [OH][Ge]([OH])([GeH3])[GeH3] >> [GeH4] + [OH][Ge]([OH])([F])[GeH3]", "free_energy_at_25_C_kJ_per_mol": {"ωB97M-V": -57.6, "PBE0-D3(BJ)": -43.6, "r²SCAN-D4": -58.6, "LC-ωPBE-D3(BJ)": -52.6, "CCSD(T)": -48.6, "ωB97M-V in C-PCM": -55.9}, "energy_without_thermal_terms_by_ωB97M-V_kJ_per_mol": -48.8}, "other_saddles_or_held_points": {"about": "These are the structures' own B3LYP-D4 energies, with no thermal terms, above the reactants' complex. None is on the paths above.", "list": [{"between": ["the reactants' complex", "intermediate 3"], "is_a_saddle": true, "energy_kJ_per_mol": 23.5, "changing_bonds_ang": ["Ge–F 2.31", "F–H 1.17", "O–H 1.19"]}, {"between": ["the reactants' complex", "an adduct"], "is_a_saddle": true, "energy_kJ_per_mol": 74.6, "changing_bonds_ang": ["Ge–F 2.25", "F–H 1.44", "O–H 1.03"]}, {"between": ["an adduct", "a side reaction's product"], "is_a_saddle": true, "energy_kJ_per_mol": 75.5, "changing_bonds_ang": ["Ge–O 1.92", "O–H 1.22", "O–H 1.20"]}, {"between": ["intermediate 2", "a side reaction's product"], "is_a_saddle": true, "energy_kJ_per_mol": 146.2, "changing_bonds_ang": ["O–H 1.49", "Ge–Ge 3.55", "O–H 1.04"]}, {"between": ["intermediate 3", "intermediate 2"], "is_a_saddle": true, "energy_kJ_per_mol": 147.7, "changing_bonds_ang": ["O–H 1.44", "Ge–Ge 3.48", "O–H 1.06"]}, {"between": ["the reactants' complex", "intermediate 2"], "is_a_saddle": true, "energy_kJ_per_mol": 154.5, "changing_bonds_ang": ["Ge–Ge 3.65", "Ge–F 1.83"]}]}, "starts_in_the_search": 8963, "series": ["Ge–GeH₃, with OH or GeH₃ on the centre, in which what changes is the number of GeH₃ groups on the centre", "Ge(GeH₃)–GeH₃, with H or OH on the centre, in which what changes is the number of OH groups on the centre", "Ge(GeH₃)–GeH₃, with OH or F on the centre, in which what changes is the number of F groups on the centre", "M(OH)₂ with two M′H₃ groups, one of which leaves, in which what changes is the elements M and M′", "Ge(GeH₃)(OH)₂–GeH₃ with each etchant"], "structures_ang": {"the separate cluster": ["O -1.349 -1.132 1.211", "Ge -0.415 0.057 0.174", "O -1.645 1.314 -0.341", "Ge 1.050 1.229 1.732", "Ge 0.430 -1.097 -1.813", "H -1.805 -1.797 0.670", "H -2.152 1.022 -1.116", "H 0.211 1.858 2.860", "H 2.054 0.228 2.332", "H 1.812 2.332 0.977", "H 1.154 -0.086 -2.721", "H 1.410 -2.206 -1.389", "H -0.755 -1.722 -2.577"], "the reactants' complex": ["O 0.571 1.124 -0.178", "Ge -1.257 0.929 0.021", "O -1.428 -0.802 0.652", "Ge -2.118 0.885 -2.265", "Ge -1.933 2.446 1.816", "F 1.775 0.514 -2.141", "O 1.919 0.590 2.118", "O 0.288 -2.516 -0.181", "O 0.763 -1.928 -2.629", "O 2.412 -1.936 1.129", "H 1.085 0.987 0.659", "H 1.152 -1.025 -2.563", "H -3.594 1.313 -2.241", "H -1.990 -0.547 -2.811", "H -1.292 1.863 -3.115", "H -1.125 2.080 3.074", "H -1.621 3.887 1.379", "H -3.438 2.279 2.078", "H -1.454 -0.842 1.622", "H 1.249 0.780 -1.276", "H 1.345 0.666 2.898", "H 2.698 1.132 2.321", "H -0.418 -1.848 0.148", "H 1.149 -2.311 0.346", "H -0.078 -1.805 -3.098", "H 0.468 -2.301 -1.172", "H 2.272 -1.059 1.561", "H 2.600 -2.558 1.849"], "saddle 1": ["O 0.075 0.258 -1.307", "Ge -0.489 -0.746 0.133", "O 1.056 -0.071 1.318", "Ge -2.264 0.304 1.438", "Ge 0.345 -3.025 -0.083", "F -2.157 -1.475 -1.150", "O -0.110 2.871 -0.685", "O -1.397 -0.489 -3.165", "O 3.419 -0.663 0.279", "O 0.767 2.529 1.929", "H -0.652 -0.073 -2.554", "H 1.964 -0.249 0.929", "H -1.679 1.045 2.652", "H -2.993 1.290 0.510", "H -3.232 -0.796 1.903", "H 1.675 -3.186 0.673", "H -0.713 -3.982 0.490", "H 0.547 -3.295 -1.584", "H 1.534 3.038 2.238", "H -0.003 1.234 -1.114", "H 0.159 2.860 0.261", "H -1.035 3.162 -0.681", "H -1.873 -1.039 -2.364", "H -0.976 -1.122 -3.775", "H 3.533 -0.279 -0.605", "H 3.395 -1.622 0.129", "H 0.094 2.623 2.623", "H 1.009 0.895 1.561"], "intermediate 1": ["O 1.694 1.750 0.535", "Ge -0.401 1.180 0.457", "O -2.361 0.398 0.508", "Ge -1.034 3.134 1.793", "Ge -0.156 0.747 -1.944", "F 0.074 -0.220 1.526", "O -2.650 -1.983 -0.458", "O 3.313 -0.152 -0.291", "O -0.338 -2.983 -1.461", "O 1.566 -2.179 0.373", "H 1.993 2.047 1.410", "H -2.775 0.393 1.388", "H -1.450 4.242 0.814", "H 0.187 3.561 2.622", "H -2.210 2.727 2.694", "H 0.228 2.092 -2.580", "H 0.958 -0.286 -2.149", "H -1.496 0.243 -2.494", "H 1.020 -1.570 0.914", "H -3.295 -1.994 -1.182", "H -2.476 -0.540 0.123", "H -1.808 -2.340 -0.850", "H 4.131 -0.207 0.227", "H 2.348 1.038 0.237", "H -0.118 -2.525 -2.287", "H 0.384 -2.729 -0.836", "H 2.806 -0.970 -0.069", "H 1.865 -2.873 0.981"], "saddle 2": ["O -0.820 -0.975 1.049", "Ge -0.790 -1.548 -0.680", "O 0.080 -0.331 -1.718", "Ge -2.835 -2.591 -1.527", "Ge -2.430 1.616 -0.566", "F 0.583 -2.671 -0.498", "O 1.036 2.407 0.764", "O 3.234 -0.848 0.846", "O 2.214 0.798 -0.953", "O 1.162 0.170 2.132", "H -1.572 -0.365 1.200", "H -0.558 0.410 -1.850", "H -2.962 -2.133 -2.982", "H -3.956 -2.057 -0.633", "H -2.640 -4.106 -1.396", "H -3.735 2.526 -0.648", "H -2.737 1.076 0.919", "H -1.481 2.807 -0.034", "H 1.851 1.526 -0.356", "H 1.991 -0.261 1.759", "H 0.109 2.590 0.484", "H 1.401 3.250 1.079", "H 3.166 -1.795 0.634", "H 4.138 -0.710 1.175", "H 2.699 0.159 -0.344", "H 1.369 0.297 -1.292", "H 0.360 -0.336 1.710", "H 1.125 1.096 1.728"], "intermediate 2": ["O -0.871 -1.080 1.157", "Ge -0.675 -1.710 -0.534", "O -0.195 -0.243 -1.448", "Ge -2.413 -3.213 -1.373", "Ge -2.148 2.301 -0.902", "F 0.932 -2.523 -0.452", "O 1.023 2.524 0.896", "O 2.872 -0.928 0.705", "O 2.005 0.921 -0.946", "O 1.053 0.248 2.186", "H -1.315 -1.702 1.759", "H -0.881 0.513 -1.358", "H -3.661 -2.338 -1.521", "H -2.568 -4.302 -0.308", "H -1.891 -3.748 -2.709", "H -2.609 3.486 -1.864", "H -3.494 2.260 -0.048", "H -1.394 3.284 0.130", "H 1.715 1.649 -0.311", "H 1.847 -0.204 1.758", "H 0.126 2.827 0.622", "H 1.482 3.301 1.256", "H 3.775 -1.202 0.930", "H 2.406 -1.713 0.349", "H 2.509 0.257 -0.380", "H 1.122 0.430 -1.201", "H 0.239 -0.271 1.827", "H 1.010 1.176 1.781"], "saddle 3": ["O -0.272 -0.528 1.727", "Ge -1.079 -1.501 0.435", "O -0.871 -0.405 -1.006", "Ge -3.307 -2.436 0.833", "Ge -1.882 2.532 -0.509", "F 0.169 -2.732 0.042", "O 2.100 0.350 1.236", "O 1.752 2.261 -0.485", "O 1.300 0.022 -2.011", "O 2.697 -1.629 -0.334", "H 1.161 0.050 1.501", "H -1.296 0.581 -0.868", "H -3.600 -3.299 -0.395", "H -4.215 -1.211 0.950", "H -3.186 -3.237 2.131", "H -2.683 2.934 0.800", "H -0.643 3.514 -0.248", "H -2.642 3.494 -1.515", "H 0.172 -0.237 -1.482", "H 3.536 -2.117 -0.355", "H 1.990 1.151 0.616", "H 2.458 -0.412 0.668", "H 0.898 2.736 -0.388", "H 2.435 2.944 -0.583", "H 1.539 0.904 -1.632", "H 1.934 -0.607 -1.591", "H -0.452 -0.838 2.631", "H 1.988 -2.281 -0.167"], "the products' complex": ["O 0.875 1.453 1.041", "Ge 1.357 1.270 -0.670", "O -0.190 0.988 -1.578", "Ge 3.262 -0.207 -1.074", "Ge 0.021 -2.793 -1.389", "F 1.672 2.965 -1.165", "O -1.493 2.867 1.453", "O -2.280 -1.124 1.251", "O -2.341 0.964 -0.148", "O 0.153 -0.862 2.365", "H 0.475 -0.053 1.898", "H -0.121 0.271 -2.231", "H 3.428 -1.035 0.203", "H 2.887 -1.060 -2.288", "H 4.460 0.709 -1.343", "H -0.216 -1.905 -2.624", "H -1.332 -3.320 -0.875", "H 0.703 -1.969 -0.288", "H 0.081 2.022 1.180", "H -2.282 -1.914 0.687", "H -1.815 2.885 2.369", "H -1.574 3.779 1.129", "H -1.378 -1.103 1.679", "H -2.336 0.078 0.419", "H -1.529 0.928 -0.762", "H -2.139 1.719 0.490", "H 0.733 -1.573 2.052", "H 0.919 -3.980 -1.781"], "intermediate 3": ["O -1.671 0.242 -0.050", "Ge -0.303 1.372 0.481", "O -0.017 1.492 -1.967", "Ge -0.941 3.723 0.250", "Ge 1.940 0.388 0.426", "F -0.681 1.086 2.304", "O 0.808 -1.063 -2.755", "O 0.071 -3.173 0.964", "O 0.006 -1.455 3.057", "O -0.951 -1.976 -1.027", "H -2.301 0.111 0.679", "H 0.259 0.620 -2.332", "H -1.964 3.837 -0.894", "H -1.558 4.212 1.572", "H 0.318 4.539 -0.083", "H 2.514 0.470 1.851", "H 2.808 1.210 -0.540", "H 1.874 -1.074 -0.036", "H -0.866 1.689 -2.393", "H 0.733 -1.347 -3.680", "H -1.284 -1.077 -0.629", "H 1.736 -1.211 -2.507", "H -0.462 -3.937 1.234", "H 0.048 -2.543 1.735", "H -0.245 -0.535 2.821", "H 0.887 -1.376 3.456", "H -0.241 -1.729 -1.697", "H -0.516 -2.494 -0.240"]}, "run_times": ["search by a learned potential (OrbMol-v2) plus a model of solvation (28 atoms): 846 s on 32 vCPUs (AMD EPYC).", "convergence of saddles, with the descents to their ends, by B3LYP-D4 in C-PCM water, in PySCF, 13 runs (28 atoms): 149 to 1,572 s each on 16 vCPUs (AMD EPYC, Intel Xeon).", "relaxation of the lowest candidates by B3LYP-D4 in C-PCM water, in PySCF, 6 runs (28 atoms): 257 to 763 s each on 16 vCPUs (AMD EPYC, Intel Xeon).", "vibrations by B3LYP-D4 in C-PCM water, in PySCF, 8 runs (28 atoms): 639 to 1,177 s each on 32 vCPUs (AMD EPYC, Intel Xeon).", "def2-TZVPD single points in PySCF, in four functionals in SMD water, and in ωB97M-V also in C-PCM and a vacuum, 13 runs (28 atoms): 584 to 918 s each on 8 vCPUs (AMD EPYC, Intel Xeon).", "search by a learned potential (OrbMol-v2) plus a model of solvation, 3 runs (13 to 15 atoms): 85 to 392 s each on 16 vCPUs (AMD EPYC, Intel Xeon).", "relaxation of the lowest candidates by B3LYP-D4 in C-PCM water, in PySCF, 9 runs (2 to 15 atoms): 12 to 264 s each on 4 vCPUs (AMD EPYC, Intel Xeon).", "vibrations by B3LYP-D4 in C-PCM water, in PySCF (13 atoms): 180 s on 16 vCPUs (Intel Xeon).", "vibrations by B3LYP-D4 in C-PCM water, in PySCF, 4 runs (2 to 15 atoms): 7 to 311 s each on 4 vCPUs (AMD EPYC).", "search by a learned potential (OrbMol-v2) plus a model of solvation, 3 runs (2 to 10 atoms): 11 to 206 s each on 4 vCPUs (AMD EPYC).", "def2-TZVPD single points in PySCF, in four functionals in SMD water, and in ωB97M-V also in C-PCM and a vacuum, 5 runs (2 to 15 atoms): 11 to 170 s each on 4 vCPUs (AMD EPYC)."]}